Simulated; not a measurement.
{"material": "amorphous SiO₂/largely crystalline HfO₂ with an oxide layer of 50% Ce and 50% Gd", "family": "dipole layers between amorphous silica and largely crystalline hafnia", "design": {"dopant": "Ce", "codopant": "Gd", "share": 50}, "added_cations_1e14_per_cm2": {"Ce": 3.63, "Gd": 3.63}, "method": "Learned potentials made this structure. NEP89 quenched the two films, and PET-MAD relaxed them, and then, with every mass set to 25 u, melted the middle of the stack at 5000 K, held it at 3200 K for 4.5 ps, cooled it to 1400 K in 9 ps and then to 100 K, and relaxed it. r²SCAN in VASP at 420 eV (PAW, Γ point, dipole correction) then relaxed it for up to 12 steps, towards 0.12 eV/Å. Atoms tagged 0 stayed where the potentials put them, and those tagged 2 moved as one body. A threshold shift is the vacuum step of a blank, which is the same stack with a layer of HfO₂, less this stack's. The learned potential is poor for open 4f shells, so it melted Y in place of Gd, and only the DFT relaxation tells the two apart. There Gd is trivalent, with its 4f electrons held in the core, so their levels are left out of the gap. Our DFT code has no PAW file of Eu, Gd or Yb with 4f in the core, so VASP calculated these cells. The undoped ones are our DFT code's.", "check_against_measurements": "This method missed its check: for six elements, differences between mean shifts were 0.32 V off, where 0.25 was allowed and predicting no change gives 0.44. That supports a large change's direction, and not its size. The other quantities are unchecked. No measured shift was compared for Ce. Measured with Gd alone, in other stacks: about −0.35 V from a cap of unknown dose, though +0.11 V without the gate's silicon overlayer (Caraveo-Frescas et al., Applied Physics Letters, 2012).", "limits": "There is no silicon channel, gate metal or fixed charge, and the layer was put at the interface by hand. The potentials have no explicit long-range electrostatics. PET-MAD's energies favour large dipoles more than r²SCAN's do, so it probably exaggerates differences between layers. The slab's free faces can set its gap. The melt's height is fixed by an assumed volume for each oxide, which the added thickness mostly repeats.", "note": "This is one small glass. Its step scatters from glass to glass by 0.6 to 1.2 V, depending on the layer, so only the mean of many is a prediction. A state's shares are of its weight inside VASP's PAW spheres, and another division would give other shares.", "zero_of_the_shifts": "The blank only adds HfO₂ to HfO₂, which should shift nothing, yet its vacuum step lies 0.26 ± 0.05 V from that of the stack with no layer, for an unknown cause. So the zero of these shifts is unsure by about that much, and those from the blank were mostly more negative than the measured ones.", "threshold_shift_of_all_cells_V": {"mean": -0.372, "standard_error": 0.061, "cells": 125, "mean_from_the_stack_with_no_layer": -0.116}, "r2SCAN": {"vacuum_step_hafnia_less_silica_eV": -0.975, "slab_gap_eV": 1.158, "highest_filled_state_shares": {"Si": 0.0, "O": 0.92, "Hf": 0.05, "Ce": 0.02, "Gd": 0.01}, "lowest_empty_state_shares": {"Si": 0.0, "O": 0.01, "Hf": 0.0, "Ce": 0.98, "Gd": 0.0}, "threshold_shift_V": -0.444, "largest_force_left_eV_per_angstrom": 0.084, "dopants": {"Ce": {"effective_coordination_number": 5.18, "oxygen_bond_angstrom": 2.245, "share_of_its_oxygens_on_Si": 0.47, "share_of_its_oxygens_on_Hf": 0.53}, "Gd": {"effective_coordination_number": 5.2, "oxygen_bond_angstrom": 2.295, "share_of_its_oxygens_on_Si": 0.67, "share_of_its_oxygens_on_Hf": 0.33}}, "Si_O_Si_bridges": 39, "oxygens_on_one_Si": 18, "O_O_bonds": 0}, "structure_from_the_learned_potentials": {"cell_angstrom": [10.5, 10.5, 29.0], "elements": "Si O O Si Si Si Si O O Si Si O Si O O O O O O Si O O Si O O O O Si O Si O Si O O O O O O Si O O O Si O Si O Si Si O Si O Si Si O O Si O O O O O O O Si O Si O O O O O O O O O Hf Hf Hf O O O Hf O Hf O Hf O Hf Hf Hf O O O Hf O O Hf Hf O O Hf Hf O O O Hf O O Hf O O Hf O O O O O Hf Hf O O Hf O O Hf O O Hf Hf O O O O O O O O O O O Hf O O O O O Ce Gd O O O O Gd Ce Ce O O Gd O O O Ce O O O Gd", "tags": "0001100000110101011101100110010111110111010011111000110111100100101010101212122222122221221121121121212111221112112121221122122221112112112111221111111111111111111111", "positions_angstrom": [[0.76, 0.581, 5.808], [4.452, 4.374, 7.974], [8.65, 3.185, 6.697], [4.899, 4.166, 11.577], [9.595, 5.043, 10.407], [4.683, 7.5, 6.508], [5.706, 1.906, 5.901], [0.191, 9.733, 6.515], [2.17, 0.05, 5.156], [8.631, 1.666, 6.108], [5.275, 8.968, 10.686], [3.979, 7.96, 10.442], [9.533, 9.768, 7.658], [3.872, 8.354, 16.76], [4.379, 6.017, 5.895], [4.607, 7.052, 14.149], [1.183, 1.844, 6.734], [1.296, 2.178, 11.214], [9.094, 7.422, 12.881], [2.669, 7.23, 16.614], [5.341, 3.475, 5.636], [5.499, 9.998, 9.396], [6.794, 6.401, 10.565], [3.704, 10.429, 7.411], [3.813, 7.754, 7.864], [1.444, 3.393, 13.622], [10.369, 6.414, 10.675], [9.352, 4.511, 7.301], [2.787, 3.875, 5.997], [5.15, 5.543, 14.077], [4.206, 8.718, 5.517], [8.837, 5.689, 16.538], [10.328, 10.098, 9.02], [1.876, 7.132, 18.09], [9.621, 2.187, 13.204], [10.001, 3.988, 11.59], [7.197, 1.58, 5.358], [6.742, 5.636, 13.685], [3.248, 4.336, 9.09], [3.729, 3.767, 10.519], [8.646, 0.603, 7.351], [3.719, 1.405, 9.524], [1.56, 3.396, 6.945], [2.054, 3.38, 8.49], [3.018, 7.432, 9.221], [6.074, 3.114, 11.949], [10.451, 7.488, 11.988], [2.709, 1.343, 10.885], [1.624, 8.224, 9.266], [7.62, 7.162, 7.656], [9.89, 1.242, 5.115], [4.726, 0.668, 8.441], [0.47, 2.859, 12.473], [3.608, 1.551, 12.176], [8.622, 8.436, 7.653], [0.87, 9.433, 10.06], [7.039, 6.626, 9.013], [4.915, 9.62, 12.1], [5.513, 5.501, 10.841], [9.582, 4.357, 8.897], [0.354, 4.46, 6.666], [10.417, 8.941, 11.247], [4.675, 0.869, 5.181], [4.265, 4.461, 6.35], [1.632, 8.161, 15.692], [3.661, 10.243, 5.786], [2.71, 5.851, 9.311], [8.454, 5.859, 7.072], [1.387, 7.367, 12.682], [5.608, 1.663, 7.518], [8.044, 5.393, 10.977], [6.298, 7.531, 6.769], [10.143, 5.031, 20.152], [6.577, 1.498, 23.883], [4.702, 10.441, 18.007], [5.139, 1.497, 22.357], [6.124, 3.168, 16.308], [10.394, 4.992, 22.353], [6.251, 10.246, 22.07], [9.022, 4.991, 23.821], [3.725, 6.752, 21.877], [10.389, 1.497, 22.354], [7.075, 7.078, 18.853], [5.136, 8.498, 22.363], [3.723, 10.25, 21.874], [7.724, 10.246, 23.455], [8.983, 3.237, 21.869], [6.166, 5.138, 18.732], [7.727, 6.745, 23.455], [7.728, 3.242, 23.453], [10.014, 4.655, 16.222], [2.273, 8.569, 20.243], [3.766, 8.502, 23.835], [8.771, 3.186, 19.76], [7.185, 9.832, 18.798], [8.977, 6.747, 21.87], [1.022, 1.483, 18.227], [8.961, 10.32, 19.736], [1.325, 8.497, 23.882], [7.22, 2.84, 14.628], [2.474, 6.747, 23.459], [6.316, 1.198, 18.7], [6.26, 3.245, 22.062], [9.9, 0.08, 17.912], [4.91, 1.554, 20.164], [3.561, 3.304, 19.621], [1.011, 3.245, 22.062], [6.583, 4.993, 23.882], [3.344, 0.094, 16.344], [2.219, 3.255, 17.863], [2.527, 5.662, 16.182], [2.476, 3.245, 23.456], [4.452, 1.888, 15.616], [10.241, 1.404, 20.206], [1.003, 6.747, 22.069], [4.838, 3.515, 18.008], [1.001, 10.248, 22.068], [8.783, 6.636, 19.822], [2.472, 10.248, 23.459], [9.018, 8.497, 23.825], [4.809, 8.571, 20.034], [3.332, 10.158, 19.748], [3.767, 1.497, 23.831], [3.732, 3.243, 21.873], [5.716, 8.401, 17.957], [6.252, 6.748, 22.071], [1.33, 4.994, 23.882], [10.388, 8.498, 22.355], [5.143, 4.994, 22.358], [6.933, 1.301, 16.692], [2.085, 10.146, 18.031], [9.524, 6.463, 17.914], [8.974, 10.248, 21.868], [7.166, 3.152, 18.388], [7.325, 5.094, 16.779], [6.578, 8.496, 23.885], [2.418, 5.038, 19.772], [3.631, 10.067, 14.47], [1.325, 1.5, 23.883], [2.398, 1.557, 19.756], [3.29, 6.933, 19.799], [7.728, 1.44, 20.116], [3.771, 4.996, 23.827], [9.017, 1.492, 23.828], [9.362, 9.573, 15.266], [7.172, 10.466, 13.943], [7.562, 8.106, 14.32], [2.712, 3.487, 15.383], [6.632, 8.415, 16.153], [4.923, 4.87, 20.29], [6.545, 7.94, 11.06], [1.767, 1.39, 16.23], [3.219, 8.356, 13.191], [0.896, 4.946, 18.084], [8.538, 1.054, 15.049], [4.899, 4.542, 15.345], [2.063, 10.333, 10.683], [5.117, 0.931, 13.474], [9.719, 8.46, 20.099], [4.682, 6.564, 18.294], [8.944, 7.003, 15.608], [10.408, 8.64, 16.841], [7.653, 4.932, 20.088], [10.119, 3.042, 18.279], [4.237, 4.729, 12.947], [7.92, 3.901, 12.865]]}, "structure_after_r2SCAN": {"cell_angstrom": [10.5, 10.5, 29.0], "elements": "Si O O Si Si Si Si O O Si Si O Si O O O O O O Si O O Si O O O O Si O Si O Si O O O O O O Si O O O Si O Si O Si Si O Si O Si Si O O Si O O O O O O O Si O Si O O O O O O O O O Hf Hf Hf O O O Hf O Hf O Hf O Hf Hf Hf O O O Hf O O Hf Hf O O Hf Hf O O O Hf O O Hf O O Hf O O O O O Hf Hf O O Hf O O Hf O O Hf Hf O O O O O O O O O O O Hf O O O O O Ce Gd O O O O Gd Ce Ce O O Gd O O O Ce O O O Gd", "tags": "0001100000110101011101100110010111110111010011111000110111100100101010101212122222122221221121121121212111221112112121221122122221112112112111221111111111111111111111", "positions_angstrom": [[0.76, 0.581, 5.808], [4.452, 4.374, 7.974], [8.65, 3.185, 6.697], [4.929, 4.085, 11.512], [9.633, 5.044, 10.365], [4.683, 7.5, 6.508], [5.706, 1.906, 5.901], [0.191, 9.733, 6.515], [2.17, 0.05, 5.156], [8.631, 1.666, 6.108], [5.344, 8.951, 10.609], [4.027, 7.946, 10.423], [9.533, 9.768, 7.658], [4.015, 8.23, 16.564], [4.379, 6.017, 5.895], [4.772, 6.967, 13.985], [1.183, 1.844, 6.734], [1.329, 2.146, 11.088], [9.169, 7.257, 12.739], [2.834, 7.095, 16.364], [5.341, 3.475, 5.636], [5.544, 9.963, 9.312], [6.814, 6.358, 10.541], [3.704, 10.429, 7.411], [3.813, 7.754, 7.864], [1.483, 3.38, 13.473], [10.421, 6.412, 10.538], [9.352, 4.511, 7.301], [2.787, 3.875, 5.997], [5.277, 5.443, 13.992], [4.206, 8.718, 5.517], [8.985, 5.565, 16.28], [10.345, 10.108, 9.012], [1.99, 6.981, 17.805], [9.708, 2.083, 13.058], [10.063, 3.978, 11.519], [7.197, 1.58, 5.358], [6.853, 5.518, 13.546], [3.241, 4.341, 9.08], [3.725, 3.75, 10.491], [8.646, 0.603, 7.351], [3.754, 1.375, 9.544], [1.56, 3.396, 6.945], [2.054, 3.38, 8.49], [3.031, 7.43, 9.22], [6.11, 3.01, 11.779], [10.524, 7.435, 11.874], [2.748, 1.308, 10.889], [1.647, 8.235, 9.261], [7.62, 7.162, 7.656], [9.89, 1.242, 5.115], [4.726, 0.668, 8.441], [0.52, 2.82, 12.346], [3.613, 1.568, 12.195], [8.622, 8.436, 7.653], [0.892, 9.442, 10.05], [6.994, 6.613, 8.988], [5.012, 9.656, 11.988], [5.534, 5.465, 10.85], [9.582, 4.357, 8.897], [0.354, 4.46, 6.666], [10.423, 8.927, 11.221], [4.675, 0.869, 5.181], [4.265, 4.461, 6.35], [1.82, 8.036, 15.413], [3.661, 10.243, 5.786], [2.715, 5.853, 9.32], [8.454, 5.859, 7.072], [1.473, 7.292, 12.515], [5.608, 1.663, 7.518], [8.081, 5.366, 10.908], [6.298, 7.531, 6.769], [10.274, 4.859, 19.855], [6.724, 1.327, 23.575], [4.834, 10.293, 17.795], [5.286, 1.326, 22.049], [6.252, 2.998, 16.125], [10.542, 4.821, 22.045], [6.399, 10.075, 21.762], [9.169, 4.82, 23.513], [3.873, 6.581, 21.57], [10.536, 1.325, 22.046], [7.21, 6.914, 18.585], [5.284, 8.327, 22.055], [3.871, 10.079, 21.567], [7.872, 10.074, 23.147], [9.131, 3.066, 21.562], [6.296, 4.993, 18.467], [7.874, 6.573, 23.148], [7.875, 3.07, 23.145], [10.155, 4.534, 15.916], [2.415, 8.388, 19.954], [3.913, 8.331, 23.527], [8.9, 3.031, 19.468], [7.309, 9.664, 18.568], [9.124, 6.576, 21.563], [1.155, 1.335, 17.982], [9.092, 10.156, 19.46], [1.472, 8.326, 23.574], [7.198, 2.563, 14.368], [2.622, 6.576, 23.152], [6.45, 1.028, 18.474], [6.408, 3.074, 21.754], [10.018, -0.096, 17.618], [5.055, 1.406, 19.902], [3.69, 3.141, 19.356], [1.158, 3.073, 21.754], [6.73, 4.822, 23.575], [3.488, -0.01, 16.151], [2.347, 3.085, 17.622], [2.703, 5.538, 15.906], [2.624, 3.073, 23.148], [4.6, 1.765, 15.475], [10.394, 1.221, 19.901], [1.151, 6.575, 21.761], [4.967, 3.343, 17.773], [1.149, 10.076, 21.761], [8.915, 6.466, 19.541], [2.62, 10.077, 23.151], [9.165, 8.326, 23.518], [4.939, 8.403, 19.761], [3.453, 9.986, 19.488], [3.915, 1.326, 23.524], [3.88, 3.072, 21.566], [5.847, 8.252, 17.748], [6.4, 6.576, 21.764], [1.478, 4.823, 23.574], [10.536, 8.326, 22.047], [5.291, 4.823, 22.05], [7.093, 1.127, 16.478], [2.183, 9.983, 17.779], [9.68, 6.304, 17.658], [9.121, 10.076, 21.56], [7.294, 2.985, 18.123], [7.496, 4.932, 16.535], [6.725, 8.325, 23.577], [2.557, 4.881, 19.486], [3.812, 9.989, 14.314], [1.472, 1.329, 23.576], [2.548, 1.385, 19.48], [3.425, 6.754, 19.526], [7.889, 1.283, 19.835], [3.918, 4.824, 23.519], [9.165, 1.32, 23.52], [9.563, 9.444, 15.03], [7.33, 10.264, 13.744], [7.613, 7.973, 14.1], [2.855, 3.364, 15.148], [6.77, 8.308, 15.972], [5.059, 4.709, 20.002], [6.591, 7.904, 11.044], [1.895, 1.235, 15.983], [3.317, 8.287, 13.054], [1.025, 4.786, 17.81], [8.677, 0.876, 14.869], [5.095, 4.462, 15.272], [2.103, 10.292, 10.715], [5.311, 0.939, 13.343], [9.841, 8.294, 19.773], [4.812, 6.404, 18.032], [9.058, 6.919, 15.406], [10.59, 8.487, 16.609], [7.793, 4.77, 19.787], [10.237, 2.868, 17.982], [4.318, 4.563, 12.942], [7.989, 3.765, 12.721]]}, "run_times": ["melt and quench of 2 cells with the learned potential PET-MAD, 64 runs (166 atoms): 2,301 to 6,951 s each on 4 vCPUs (AMD EPYC, Intel Xeon).", "r²SCAN relaxation in VASP, 128 runs (166 atoms): 1,410 to 22,341 s each on 16 vCPUs (AMD EPYC, Intel Xeon).", "HSE06 single point in VASP, 4 runs (166 atoms): 1,555 to 2,785 s each on 16 vCPUs (AMD EPYC, Intel Xeon)."]}